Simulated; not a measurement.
{"formula": "Ca4CrN4", "space_group": "P-1", "property": "relaxed structure and formation energy", "method": {"name": "r²SCAN", "program": "dft", "known_error": "On compounds other than oxides and halides in our tests, it missed measured formation enthalpies by 0.06 eV per atom and volumes by 1.6% on average. Its competing phases and elements may have used any of our builds. Put on one zero, their energies agreed within 0.13 meV per atom in nine of ten, but about one magnetic run in fifty ended in another state."}, "notes": ["A learned potential took the relaxation's first steps, and DFT finished it. No distortion of lower symmetry was looked for, except any that an order of spins or orbitals brings, so the crystal may be unstable against one.", "The hull is built from a list of measured and predicted phases of these elements, in the same method. Most of those were relaxed by a learned potential and then loosely by DFT, which in a few left the potential's cell as it was.", "In our tests the cohesive energies of 22 transition metals missed by 0.4 eV per atom on average, and a compound carries its elements' errors in proportion.", "A label such as Ca1 counts that element's sites, in the structure's order.", "The formation energy is relative to fcc Ca, antiferromagnetic bcc Cr and N₂ molecules.", "The relaxed crystal is itself among the listed phases, one from the Materials Project.", "Its gap is called direct or indirect in the zone of the magnetic cell, which is twice as large as the crystal's primitive cell and folds its bands.", "r²SCAN can choose the wrong magnetic order, or give one to a crystal that really has none."], "caution": "Some of these results are doubtful; see the notes after them.", "structure": {"cell": {"a": 5.882, "b": 5.997, "c": 8.735, "alpha": 71.63, "beta": 79.55, "gamma": 68.26}, "sites": [["Ca", "2i", 0.2174, 0.4334, 0.3319], ["Ca", "2i", 0.2282, 0.9568, 0.1125], ["Ca", "2i", 0.2685, 0.7807, 0.5229], ["Ca", "2i", 0.2708, 0.5116, 0.9304], ["Cr", "2i", 0.282, 0.1516, 0.7461], ["N", "2i", 0.0293, 0.2936, 0.8896], ["N", "2i", 0.0999, 0.1719, 0.5854], ["N", "2i", 0.4796, 0.8369, 0.853], ["N", "2i", 0.4713, 0.3643, 0.6952]], "relaxed_in": "r²SCAN", "before_relaxation": {"source": "a calculated one from the Materials Project", "space_group": "P-1", "cell": {"a": 5.905, "b": 6.029, "c": 8.783, "alpha": 72.21, "beta": 79.64, "gamma": 68.41}, "sites": [["Ca", "2i", 0.2137, 0.4313, 0.3286], ["Ca", "2i", 0.2268, 0.9599, 0.1143], ["Ca", "2i", 0.2671, 0.7826, 0.5247], ["Ca", "2i", 0.2682, 0.516, 0.9277], ["Cr", "2i", 0.2839, 0.1525, 0.7457], ["N", "2i", 0.0354, 0.2892, 0.8884], ["N", "2i", 0.1084, 0.1761, 0.5842], ["N", "2i", 0.4726, 0.8419, 0.8505], ["N", "2i", 0.4742, 0.3613, 0.6972]]}}, "values": {"formation_energy_eV_per_atom": -1.05, "energy_above_hull_meV_per_atom": 45, "cohesive_energy_eV_per_atom": 4.49, "band_gap_eV": 0.45, "gap_is_direct": false, "least_direct_gap_eV": 0.61, "density_g_per_cm3": 3.29, "volume_Å3_per_atom": 15.05, "magnetic_order": "antiferromagnetic", "kind_of_order_is_decided_in_this_method": true, "net_moment_μB_per_formula_unit": 0.0, "dimensions_of_bonding": 3, "is_polar": false, "nearest_neighbours_Å": {"Cr–N": 1.86, "Ca–N": 2.36}, "neighbours": {"Ca1": "5 N at 2.41 to 2.63 Å [distorted CaN₅ trigonal bipyramid]", "Ca2": "6 N (5 at 2.42 to 2.62 and 1 at 3.04 Å) and 2 Cr at 3.04 and 3.11 Å", "Ca3": "4 N at 2.38 to 2.45 Å [CaN₄, with angles of 86 to 135°]", "Ca4": "5 N at 2.36 to 2.53 Å [CaN₅ square pyramid]", "Cr": "4 N (2 at 1.86 and 2 at 1.89 Å) [CrN₄ tetrahedron, angles 101 to 118°]", "N1, N3 and N4": "1 Cr at 1.86 to 1.89 Å and 5 Ca at 2.36 to 2.62 Å", "N2": "1 Cr at 1.86 Å and 5 Ca (4 at 2.38 to 2.63 and 1 at 3.04 Å)"}, "shortest_distances_of_other_pairs_Å": {"Ca–Ca": 3.09}, "lowest_mixture_of_other_formulas": [{"formula": "Ca3CrN4", "space_group": "Pbca", "share_of_atoms": 0.444, "formation_energy_eV_per_atom": -1.176, "structure_is_by_analogy": true}, {"formula": "Ca3CrN3", "space_group": "Cmcm", "share_of_atoms": 0.389, "formation_energy_eV_per_atom": -1.089, "structure_is_from": "the Materials Project"}, {"formula": "Ca2N", "space_group": "R-3m", "share_of_atoms": 0.167, "formation_energy_eV_per_atom": -0.897, "structure_is_from": "the Materials Project"}], "energy_above_that_mixture_meV_per_atom": 45}, "notes_on_the_results": {"notes": ["Through its 4 to 6 N, each Ca shares a face with 0 to 1 Ca, edges with 4 to 7 Ca and 0 to 3 Cr, and corners with 6 to 9 Ca (Ca–N–Ca 79 to 172°) and 0 to 4 Cr. Through its 4 N, Cr shares edges with 5 Ca, and corners with 10 Ca.", "Another structure of this formula, one from the Materials Project in space group Pnma, lies 3 meV per atom above the crystal, which counts as a tie, and its volume is about 10% larger.", "Without a U, the gap in r²SCAN of a compound with moments on an open d shell can be several times too narrow."]}, "run_times": {"relaxation_and_ground_state": ["The learned potential PET-OMat, first guess at the structure, which DFT may not use (18 atoms): 11 s on 4 vCPUs (AMD EPYC).", "r²SCAN single point, 34 runs: from 6 s (18 atoms, 75 k-points, light settings) to 40 s (36 atoms, 84 k-points, spin-polarised) on 16 vCPUs (AMD EPYC), summing to 9.9 min.", "r²SCAN relaxation, 4 runs: from 18 s (18 atoms, 75 k-points, 7 steps) to 56 s (18 atoms, 168 k-points, spin-polarised, 7 steps) on 16 vCPUs (AMD EPYC), summing to 2.1 min.", "r²SCAN single point with band energies, 3 runs (36 atoms, 84 k-points, spin-polarised): from 47 s (bands at 30 k-points) to 1.9 min (bands at 179 k-points) on 16 vCPUs (AMD EPYC), summing to 4.5 min.", "Together these used 4.4 vCPU-hours."]}}